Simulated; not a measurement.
{"formula": "La2IrPd3Si4", "space_group": "P-4m2", "property": "electric field gradients and quadrupole couplings", "method": {"name": "r²SCAN", "program": "our DFT code", "known_error": "These runs use's own PAW data, which differ from the ground state's."}, "notes": ["The gradients are for atoms at rest. Vzz is the tensor's principal value of largest size. A coupling is the size of eQVzz/h, for the isotope's tabulated quadrupole moment Q (Stone, IAEA, INDC(NDS)-0833, 2021). A site's number counts its element's sites in the structure's order.", "Spin–orbit coupling is left out, which can move the gradients at and beside Ir. In our tests it moved some heavy elements' by next to nothing, and Bi's in Bi₂Se₃ by over half."], "caution": "Some of these results are doubtful; see the notes after them.", "values": {"sites": {"La": {"Vzz_1e21_V_per_m2": 2.6, "asymmetry": 0.99, "isotope": "139La", "quadrupole_coupling_size_MHz": 13.0, "highest_NQR_line_MHz": 2.48}, "Ir": {"Vzz_1e21_V_per_m2": -12.0, "asymmetry": 0.0, "Vzz_axis": "along c", "isotope": "191Ir", "quadrupole_coupling_size_MHz": 236, "highest_NQR_line_MHz": 118}, "Pd1": {"Vzz_1e21_V_per_m2": 2.61, "asymmetry": 0.0, "isotope": "105Pd", "quadrupole_coupling_size_MHz": 41.7, "highest_NQR_line_MHz": 12.5}, "Pd2": {"Vzz_1e21_V_per_m2": 0.44, "asymmetry": 0.97, "isotope": "105Pd", "quadrupole_coupling_size_MHz": 7.08, "highest_NQR_line_MHz": 1.88}, "Si1": {"Vzz_1e21_V_per_m2": -4.22, "asymmetry": 0.0}, "Si2": {"Vzz_1e21_V_per_m2": -4.31, "asymmetry": 0.0}, "Si3": {"Vzz_1e21_V_per_m2": 1.27, "asymmetry": 0.45}}}, "structure": {"cell": {"a": 4.24, "c": 10.079}, "sites": [["La", "2g", 0, 0.5, 0.256], ["Ir", "1a", 0, 0, 0], ["Pd", "1b", 0.5, 0.5, 0], ["Pd", "2g", 0, 0.5, 0.6233], ["Si", "1c", 0.5, 0.5, 0.5], ["Si", "1d", 0, 0, 0.5], ["Si", "2g", 0, 0.5, 0.8754]], "relaxed_in": "r²SCAN", "starting_structure": "a calculated one from the Alexandria database"}, "ground_state": {"method": "r²SCAN", "program": "our DFT code", "energy_above_hull_meV_per_atom": 42, "magnetic_order": "none"}, "notes_on_the_results": {"notes": ["By Löwdin's projections in our DFT code, Ir's d orbitals hold 8.08 electrons, and dxy + dx²−y² − (dxz + dyz)/2 − dz² is −0.15, with z along the axis of Vzz. These counts move charge from anions to cations, so they compare only between sites with like neighbours, and to about 0.03 electron. A positive imbalance makes Vzz more positive, but uneven p orbitals, which aren't counted, often outweigh it.", "The gradient at Pd1 and Pd2 is what is left of large parts that cancel. In our repeats of gradients over 0.3 × 10²¹ V/m² that passed our other checks, our DFT code's and VASP's sizes differed by over a quarter at 3 of 36 sites of Pd.", "The gradient at Ir is less sure than the known error says.", "At La, Pd1, Pd2, Si1, Si2 and Si3, a coarser mesh of k-points may change the gradient by up to a quarter, or by 0.04 × 10²¹ V/m² where it is small.", "Where the asymmetry is near 1, Vzz's sign and axis say little."]}, "run_times": {"this_property": ["Our DFT code, r²SCAN single point with electric field gradients (10 atoms, 2,250 k-points): 92 s on 4 vCPUs (Intel Xeon).", "Our DFT code, r²SCAN single point with electric field gradients on a coarser k-mesh as a check (10 atoms, 1,024 k-points): 1.7 min on 4 vCPUs (Intel Xeon).", "Our DFT code, r²SCAN single point (10 atoms, 486 k-points): 35 s on 4 vCPUs (AMD EPYC).", "Together these used 15 vCPU-minutes."]}}